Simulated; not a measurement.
{"formula": "MgZn3Se4", "space_group": "P-43m", "property": "a dopant's or impurity's charge states, levels and formation energy", "of": {"defect": "interstitial Na"}, "series": ["Guests between the atoms in MgZn3Se4 (P-43m)", "Na between the atoms in different crystals"], "results": {"r²SCAN": {"method": {"name": "r²SCAN supercell at one k-point, searched from several starting structures in PBEsol, corrected for its size, and set against HSE06's band edges, with the energies of the states that are stable or nearly so from a larger supercell of 96 atoms", "program": "VASP 6.6.1 for the supercells and the alignment of the band edges, and our DFT code for the host's permittivities, gap in HSE06 and competing phases, with our own scripts for the search, the relaxations and the size correction", "known_error": "As it's run here, against 10 measured levels of interstitials (all in Si or Ge), this method was 0.08 eV off on average, or 7% of the gap (18% at worst), where guessing mid-gap is 27% off. Any that it didn't find in the gap (2) count as at its edge. That passed our mark. The tests of the method as it's run here weren't blind: the calculation, and our rules for which values count, were refined after results on those cases had been seen, though nothing was fitted to them. Formation energies were checked only for 8 interstitial 3d metals in Si, and were 0.43 eV (16%) from measured ones on average, and mostly too low.", "formation_energies": "They are VASP's, all raised by 0.03 eV, which is our DFT code's difference from it on single points at a charge of +1, each with its own elements. That is because VASP's PAW files here are lighter."}, "values": {"host_band_gap_in_HSE06_eV": 2.64, "stable_charges": [1, 0], "transition_levels": [{"charges": "+1/0", "rests_on": "a hydrogen-like model with r²SCAN's band mass", "above_valence_band_eV": 2.61, "below_conduction_band_eV": 0.03, "kind": "shallow donor"}], "formation_energy_with_fermi_level_at_valence_band_top_eV": {"+1": -0.52, "0": 2.09, "-1": 5.41}, "formation_energy_with_fermi_level_in_mid_gap_eV": 0.8, "growth_for_these_energies": {"favours_the_defect": "most", "chemical_potentials_from_elements_at_0_K_eV": {"Na": -1.14}, "in_equilibrium_with": ["the phases into which the crystal would decompose, in its place", "solid NaZn₁₃ from the Materials Project", "solid ZnSe from the Materials Project", "solid Na₂Mg₂Se₃ from Alexandria", "solid MgSe from the Materials Project"]}}, "bader_charges": {"method": "Bader's partition of r²SCAN's density in our DFT code, on VASP's structures and spins, in units of e. They are usually much smaller than formal charges.", "by_the_cell's_charge": {"+1": {"guest": 0.82, "nearest_neighbours": [{"element": "Mg", "count": 1, "mean_charge": 1.64, "in_the_perfect_crystal": 1.64}, {"element": "Zn", "count": 3, "mean_charge": 0.81, "in_the_perfect_crystal": 0.84}, {"element": "Se", "count": 6, "mean_charge": -1.07, "in_the_perfect_crystal": -1.04}]}}}, "second_code": {"method": "Our DFT code repeated the stable states in r²SCAN as single points on VASP's structures and spins, with its own PAW files and its own energies of the elements. It then searched each for a lower electronic state, with the spin free and the atoms held. The structures, the band edges, any change in a larger supercell and any hydrogen-like estimate are taken from the first calculation, so those aren't checked.", "formation_energy_from_the_elements_in_mid_gap": {"VASP_eV": -0.37, "dft_eV": -0.34, "difference_as_percent": 8.1}, "search_by_charge": {"+1": "It found no state more than 0.05 eV lower."}}}, "HSE06": {"method": {"name": "HSE06 supercell at one k-point, with the atoms relaxed from where r²SCAN left them after a search in PBEsol, and corrected for its size, with r²SCAN's changes of energy in a larger supercell of 96 atoms", "program": "Our DFT code, after the semilocal runs in VASP 6.6.1, with our own scripts for the search, the relaxations and the size correction", "known_error": "As it's run here, against 9 measured levels of interstitials (all in Si or Ge), this method was 0.13 eV off on average, or 12% of the gap (28% at worst), where guessing mid-gap is 26% off. Any that it didn't find in the gap (2) count as at its edge. That missed our pass mark, since it lacked over a fifth of the levels. It gave no value for 1 more. The tests of the method as it's run here weren't blind: the calculation, and our rules for which values count, were refined after results on those cases had been seen, though nothing was fitted to them."}, "values": {"host_band_gap_eV": 2.64, "stable_charges": [1, 0], "transition_levels": [{"charges": "+1/0", "rests_on": "a hydrogen-like model with r²SCAN's band mass", "above_valence_band_eV": 2.61, "below_conduction_band_eV": 0.03, "kind": "shallow donor"}]}}, "DD-RSH-CAM": {"method": {"name": "DD-RSH-CAM supercell at one k-point, with the atoms relaxed from where r²SCAN left them after a search in PBEsol, and corrected for its size, with r²SCAN's changes of energy in a larger supercell of 96 atoms", "program": "Our DFT code, after the semilocal runs in VASP 6.6.1, with our own scripts for the search, the relaxations and the size correction", "known_error": "As it's run here, against 9 measured levels of interstitials (all in Si or Ge), this method was 0.23 eV off on average, or 20% of the gap (54% at worst), and mostly too high, where guessing mid-gap is 26% off. Any that it didn't find in the gap (2) count as at its edge. That missed our pass mark, since it lacked over a fifth of the levels. It gave no value for 1 more. The tests of the method as it's run here weren't blind: the calculation, and our rules for which values count, were refined after results on those cases had been seen, though nothing was fitted to them."}, "values": {"host_band_gap_eV": 3.37, "stable_charges": [1, 0], "transition_levels": [{"charges": "+1/0", "rests_on": "a hydrogen-like model with r²SCAN's band mass", "above_valence_band_eV": 3.34, "below_conduction_band_eV": 0.03, "kind": "shallow donor"}]}}}, "agreement": "The functionals r²SCAN, HSE06 and DD-RSH-CAM agree that this defect can turn positive (a donor level), and that it is stable at a charge of +1 and 0. A level counts here however deep it is, and needn't dope the crystal. The one level that can be compared is (+1/0): r²SCAN, HSE06 and DD-RSH-CAM make it shallow by the same hydrogen-like model, and differ by under 1% of the gap. These results aren't independent: the hybrids start from r²SCAN's structures and spins, or from each other's, and try no other charge, and r²SCAN takes HSE06's band edges.", "formation_energy_from_the_elements_in_mid_gap": {"about": "The guest comes from its element at 0 K, and any atom that it replaces returns to its own, so no compound limits their chemical potentials. The Fermi level is in the middle of HSE06's gap, and each method has its own lowest charge there. The elements have r²SCAN's structures and magnetic orders in each method, but for weak moments and moves worth under 0.05 eV, and any change that r²SCAN found in a larger supercell is added in each. Unless it's noted otherwise, the r²SCAN and rev-vdW-DF2 values are VASP's, shifted by our DFT code's difference from it on single points in r²SCAN. The HSE06 value comes from the same code and supercells as its levels, with no dispersion forces. The rev-vdW-DF2 value comes from single points in VASP on r²SCAN's structures and spins, at each charge within 0.5 eV of the lowest in r²SCAN. HSE06's and rev-vdW-DF2's formation energies haven't been checked against measurements.", "r²SCAN": {"program": "VASP, shifted towards our DFT code", "charge": 1, "energy_eV": -0.34}, "HSE06": {"program": "our DFT code", "charge": 1, "energy_eV": -0.19, "by_charge_with_fermi_level_at_valence_band_top_eV": {"+1": -1.51}}, "rev-vdW-DF2": {"program": "VASP, shifted towards our DFT code", "charge": 1, "energy_eV": -0.2}, "agreement": {"on_the_sign": "they agree", "spread_eV": 0.15, "spread_as_percent_of_the_mean_size": 62}}, "explaining_quantities": {"about": "These are for the first supercell, and the charges that came out stable, except those whose energy is only an estimate. Each functional relaxes from the last one's structure, and stops once it's predicted to gain under 8 meV more (16 in r²SCAN, after its first step), so distances may be a few hundredths of an Å off its own minimum, or still the last one's. One k-point can split bonds that should be equal, by as much as 6% for a soft centre in a narrow gap, and so a splitting of that size doesn't show a real distortion. A guest's move off its site may be false too. Orbitals are Kohn–Sham ones at the supercell's one k-point, which misses the band edges, and count from that functional's own valence-band top with no correction for the cell's charge, so they aren't transition levels. The nearest atoms needn't all be bonded.", "host_band_edges_on_r²SCAN's_structure_with_the_mean_potentials_aligned": {"r²SCAN": {"valence_band_top_eV": 0.0, "conduction_band_bottom_eV": 2.12}, "HSE06": {"valence_band_top_eV": -0.35, "conduction_band_bottom_eV": 2.29}}, "host_static_permittivity_in_r²SCAN_principal_values": [8.8, 8.8, 8.8], "r²SCAN": {"moments_and_shares": "within VASP's atomic spheres", "by_charge": {"+1": {"no_atom_moved_in_this_functional": true, "nearest_atoms_Å": {"Zn": [2.71, 2.71, 2.71], "Mg": [2.79], "Se": [2.82, 2.83, 2.84, 2.88, 2.87, 2.88]}, "largest_move_of_a_host_atom_Å": 0.3, "the_cell's_moment_μB": 0, "highest_filled_orbital": {"eV": -0.46, "percent_on_the_guest": 0}, "lowest_empty_orbital": {"eV": 3.34, "percent_on_the_guest": 0}}}}, "HSE06": {"moments_and_shares": "Hirshfeld's and Voronoi's, in our DFT code", "by_charge": {"+1": {"nearest_atoms_Å": {"Zn": [2.71, 2.72, 2.72], "Mg": [2.77], "Se": [2.82, 2.83, 2.83, 2.87, 2.88, 2.88]}, "largest_move_of_a_host_atom_Å": 0.28, "the_cell's_moment_μB": 0, "highest_filled_orbital": {"eV": -0.48, "percent_on_the_guest": 0}, "lowest_empty_orbital": {"eV": 3.96, "percent_on_the_guest": 1}}}}, "DD-RSH-CAM": {"moments_and_shares": "Hirshfeld's and Voronoi's, in our DFT code", "by_charge": {"+1": {"nearest_atoms_Å": {"Zn": [2.72, 2.72, 2.72], "Mg": [2.77], "Se": [2.81, 2.82, 2.82, 2.86, 2.86, 2.87]}, "largest_move_of_a_host_atom_Å": 0.28, "the_cell's_moment_μB": 0, "highest_filled_orbital": {"eV": -0.48, "percent_on_the_guest": 0}, "lowest_empty_orbital": {"eV": 4.66, "percent_on_the_guest": 1}}}}}, "structure": {"host": {"relaxed_in": "r²SCAN", "relaxed_by": "our DFT code", "cell": {"a": 5.738}, "sites": [["Mg", "1a", 0, 0, 0], ["Zn", "3c", 0, 0.5, 0.5], ["Se", "4e", 0.2562, 0.2562, 0.2562]], "starting_structure": "an ordered model of a disordered alloy, made by putting other elements into a structure from the Materials Project or the Crystallography Open Database and relaxing it with the learned potential PET-OMat"}, "defect_in_r²SCAN": {"supercell_vectors_Å": [[-5.738, -5.738, 5.738], [-5.738, 5.738, 5.738], [-5.738, 0.0, -11.475]], "the_16_nearest_atoms_from_the_guest_by_charge_Å": {"+1": [["Zn", 1.57, 1.55, 1.56], ["Zn", -1.56, -1.57, 1.56], ["Zn", -1.57, 1.55, -1.57], ["Mg", 1.61, -1.62, -1.61], ["Se", -0.02, 2.82, 0.01], ["Se", -2.83, 0.0, 0.01], ["Se", 0.0, 0.0, 2.84], ["Se", 2.88, 0.0, 0.03], ["Se", -0.03, 0.0, -2.87], ["Se", -0.02, -2.88, 0.02], ["Se", -2.71, 2.71, 2.7], ["Zn", -1.4, 1.4, 4.31], ["Zn", 1.45, -4.29, 1.43], ["Zn", -1.43, -4.29, -1.45], ["Zn", 1.41, 1.38, -4.32], ["Zn", -4.33, 1.39, 1.38]]}}}, "notes": {"on all the methods": ["Charges from +1 to −1 were calculated, in a supercell of 48 atoms whose images lie 9.9 Å apart. There, at one mean-value k-point, away from Γ, VASP relaxed 43 defect structures with PBEsol, and then, with r²SCAN, the best at each charge that the defect held. A relaxation stops, often at its first step in the second functional, once it is predicted to gain under 4 meV more in the first or 8 meV in the second (16 after its first step), and that gain is counted. One that runs out of steps may have up to 50 meV left. The size correction (after Kumagai and Oba) uses a static permittivity of 8.8. Of the structures in PBEsol, 24 began from random places, at a charge of +1. An earlier best structure at each such charge was also relaxed further in PBEsol, towards a tolerance of 0.2 meV. Where PBEsol left other forms near the best there, the lowest few were relaxed in r²SCAN too. Last, two in PBEsol began from the best structure of a nearby charge. That stage found no clearly lower state that is counted.", "Only its likeliest places and some random ones were calculated, so a lower one may have been missed.", "A guest that takes a host atom's site, and leaves that atom between the others, can count as this defect too, but the search often misses such forms. The values aren't compared with those of the two as separate defects, which may cost less.", "Only the nearest neighbours are listed, so longer bonds may be left out.", "Every value leaves out spin–orbit coupling, which in r²SCAN narrows the host's gap by 0.12 eV (6%).", "The host was relaxed with its symmetry kept. On a coarser k-mesh that both codes took, VASP's gap with the supercell's PAW files differs from our DFT code's in HSE06 by −0.017 eV (−0.7%), and in DD-RSH-CAM by −0.040 eV (−1.2%).", "DD-RSH-CAM's share of exact exchange comes from the electronic permittivity in r²SCAN, and wasn't made self-consistent. Fitted to the screening in the random-phase approximation on r²SCAN's bands, its inverse range is 1.21 Å⁻¹.", "The search can still miss a lower structure. In 91 settled defects of a random sample, twelve further random starting structures at each charge that they held lowered the least energy at some Fermi level by over 0.1 eV in 11, in r²SCAN's first supercell. The median of those falls was 0.4 eV (17% of the gap), and the largest 1.9 eV. Counting unstable charges too, 27 of 424 states fell by over 0.1 eV. This record's search had one more round than was tested there, and how often that still misses a structure wasn't measured.", "To scale any error here, 0.1 eV is 3.8% of this crystal's gap in HSE06. The tests and other runs of ours that the methods' notes cite mostly used earlier builds of the programs."], "on r²SCAN": ["Aligned by the mean electrostatic potential, HSE06's valence-band top lies 0.35 eV below r²SCAN's, and its conduction-band bottom 0.17 eV above r²SCAN's, whose gap is 2.12 eV with the supercell's settings. Unless it is said below, a deep level stays put while those edges move, so its depth changes by that edge's shift.", "With r²SCAN, VASP also relaxed the states that are stable or nearly so in a larger supercell, of 96 atoms whose images lie 14.1 Å apart, and corrected them likewise. That changed their energies by 0.00 eV at +1. The results include those changes, while the structures are the first cell's. Any other charge takes the change of the nearest one that was repeated. Counting from the valence-band top, the first cell alone gave (+1/0) shallow, about 0.028 eV from the conduction-band bottom by a hydrogen-like model.", "The level (+1/0) is shallow: no deeper state of its electron was found by a search that began in PBEsol, and a hydrogen-like model with a calculated band mass of 0.16 free-electron masses binds it by roughly 0.028 eV. No negative state was found to be stable in the gap (though the crossing (+1/−1) lies only 0.33 eV inside the conduction band).", "At a charge of +1, it has 3 Zn at 2.71 Å, 1 Mg at 2.79 Å and 6 Se at 2.82 to 2.88 Å.", "At a charge of −1 it or the atoms near it can rearrange, but the best such structure that was found misses being stable by 0.68 eV where it comes nearest: it has 3 Se at 2.66 to 2.81 Å, 3 Zn at 2.94 to 3.00 Å and 1 Mg at 3.09 Å, and one Zn atom has moved 1.8 Å away from it.", "These energies put the crystal 14 meV per atom above its competing phases of other formulas, which is within the functional's error, so it is taken as level with them, which narrows the chemical potentials' range or fixes them. From its element at 0 K, whatever else that would form, it costs 1.14 eV less.", "With the Fermi level less than 0.52 eV above the valence-band top its energy is below zero, so it would form until it had pushed the Fermi level back.", "HSE06 often makes so wide a gap too narrow, by a few tenths of an eV or, in the widest, by over 2 eV, so levels may lie further from one edge or both than is given, and one just inside the true gap may be missed. The edges' error also passes into the formation energies of charged states, and of those with a shallow or localised carrier.", "The chemical potentials rest on energies at 0 K in r²SCAN, by our DFT code, of the elements, the host and any competing phases, each relaxed within its symmetry and searched for lower magnetic states in small cells. Those phases were picked from lists of known and predicted crystals by earlier calculations and learned potentials' estimates, so one may have been missed. Unmeasured cells that seem to be only the host with a little of the guest weren't counted.", "The potentials depend on a compound of which our lists have no measured structure. If it isn't really so stable, the defect would usually cost less."], "on HSE06": ["Our DFT code then relaxed the perfect cell and three of the defect's structures in HSE06, on the same lattice. The perfect cell's atoms moved by up to 0.01 Å, which gained 0.00 eV, and the defect's structures were given the same moves beforehand. The valence-band top and the gap of 2.64 eV are HSE06's by our DFT code for the crystal's own cell, whose atoms were relaxed likewise, but on a k-mesh and with its symmetry kept. That hardly changed the gap.", "At each structure's end our DFT code searched for a lower electronic state, with the net spin free. The atoms were held in that search, so it can miss a state that is lower only once they have moved. For the states that count it found none more than 0.03 eV lower.", "With r²SCAN, VASP also relaxed the states that are stable or nearly so in a larger supercell, of 96 atoms whose images lie 14.1 Å apart, and corrected them likewise. That changed their energies by 0.00 eV at +1. HSE06 wasn't run in that cell, and its energies at those charges are given the same changes. Any other charge takes the change of the nearest one that was repeated.", "As the Fermi level rises through the gap, the defect's charge goes from +1 to 0. (+1/0) is shallow: no deeper state of its electron was found, and a hydrogen-like model with a calculated band mass of 0.16 free-electron masses binds it by roughly 0.028 eV. No negative state was found to be stable in the gap (though the crossing (+1/−1) lies only 0.43 eV inside the conduction band).", "Counting from the valence-band top, the study from r²SCAN's energies, in the same gap, has (+1/0) shallow, about 0.028 eV from the conduction-band bottom by a hydrogen-like model.", "At a charge of +1, it has 3 Zn at 2.71 Å, 1 Mg at 2.77 Å and 6 Se at 2.82 to 2.88 Å.", "The defect's own relaxation in HSE06 gained 0.00 eV at +1, 0.01 eV at 0 and 0.01 eV at −1.", "A shallow level's depth isn't the hybrid's own, since the model takes the mass and permittivity that the study in r²SCAN used. HSE06 often makes so wide a gap too narrow, by a few tenths of an eV or, in the widest, by over 2 eV, so levels may lie further from one edge or both than is given, and one just inside the true gap may be missed."], "on DD-RSH-CAM": ["Our DFT code then relaxed the perfect cell and three of the defect's structures in DD-RSH-CAM, on the same lattice. The perfect cell's atoms moved by up to 0.02 Å, which gained 0.04 eV, and the defect's structures were given the same moves beforehand. The valence-band top and the gap of 3.37 eV are DD-RSH-CAM's by our DFT code for the crystal's own cell, whose atoms were relaxed likewise, but on a k-mesh and with its symmetry kept. That widened the gap by 0.01 eV. DD-RSH-CAM's share of exact exchange falls from 100% at short range to 17% at long range, which is the inverse of the crystal's electronic permittivity, and is half way between at 0.4 Å.", "At each structure's end our DFT code searched for a lower electronic state, with the net spin free. The atoms were held in that search, so it can miss a state that is lower only once they have moved. For the states that count it found none more than 0.03 eV lower.", "With r²SCAN, VASP also relaxed the states that are stable or nearly so in a larger supercell, of 96 atoms whose images lie 14.1 Å apart, and corrected them likewise. That changed their energies by 0.00 eV at +1. DD-RSH-CAM wasn't run in that cell, and its energies at those charges are given the same changes. Any other charge takes the change of the nearest one that was repeated.", "As the Fermi level rises through the gap, the defect's charge goes from +1 to 0. (+1/0) is shallow: no deeper state of its electron was found, and a hydrogen-like model with a calculated band mass of 0.16 free-electron masses binds it by roughly 0.028 eV. No negative state was found to be stable in the gap (though the crossing (+1/−1) lies only 0.22 eV inside the conduction band).", "Counting from the valence-band top, the study from r²SCAN's energies, in HSE06's gap of 2.6 eV, has (+1/0) shallow, about 0.028 eV from the conduction-band bottom by a hydrogen-like model.", "At a charge of +1, it has 3 Zn at 2.72 Å, 1 Mg at 2.77 Å and 6 Se at 2.81 to 2.87 Å.", "At a charge of −1 it can rearrange, but the best such structure that was found misses being stable by 0.46 eV where it comes nearest: it has 3 Se at 2.64 to 2.78 Å, 3 Zn at 2.93 to 3.02 Å and 1 Mg at 3.08 Å, and one Zn atom has moved 1.8 Å away from it.", "The defect's own relaxation in DD-RSH-CAM gained 0.01 eV at +1, 0.02 eV at 0 and 0.03 eV at −1.", "A shallow level's depth isn't the hybrid's own, since the model takes the mass and permittivity that the study in r²SCAN used."]}, "run_times": ["HSE06 single point, with a search for lower states, in our DFT code (48 atoms): 133 s on 8 vCPUs (AMD EPYC).", "HSE06 relaxation, with a search for lower states, in our DFT code, 4 runs (48 to 49 atoms): 66 to 442 s each on 8 vCPUs (AMD EPYC, Intel Xeon).", "HSE06 band edges of the host in our DFT code (8 atoms): 8 s on 16 vCPUs (AMD EPYC).", "HSE06 relaxation of the host's own cell in our DFT code (8 atoms): 14 s on 8 vCPUs (AMD EPYC).", "HSE06 band edges of the host in our DFT code (8 atoms): 13 s on 8 vCPUs (AMD EPYC).", "DD-RSH-CAM single point, with a search for lower states, in our DFT code (48 atoms): 152 s on 8 vCPUs (AMD EPYC).", "DD-RSH-CAM relaxation, with a search for lower states, in our DFT code, 4 runs (48 to 49 atoms): 115 to 586 s each on 8 vCPUs (AMD EPYC, Intel Xeon).", "DD-RSH-CAM band edges of the host in our DFT code (8 atoms): 13 s on 16 vCPUs (AMD EPYC).", "DD-RSH-CAM relaxation of the host's own cell in our DFT code (8 atoms): 32 s on 8 vCPUs (Intel Xeon).", "DD-RSH-CAM band edges of the host in our DFT code (8 atoms): 18 s on 8 vCPUs (Intel Xeon).", "HSE06 single point of a reference in our DFT code (1 atoms): 14 s on 8 vCPUs (AMD EPYC).", "r²SCAN single point, with a search for lower states, in our DFT code, 2 runs (48 to 49 atoms): 32 to 91 s each on 8 vCPUs (AMD EPYC, Intel Xeon).", "r²SCAN single point of a reference in our DFT code (1 atoms): 3 s on 8 vCPUs (AMD EPYC)."]}